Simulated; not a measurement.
{"formula": "Cs3Cr2O8H", "space_group": "C2/m", "property": "electric field gradients and quadrupole couplings", "method": {"name": "r²SCAN", "program": "dft", "known_error": "In our tests on 74 crystals, 83 quadrupole couplings of various elements lay typically 10% from the measured ones, and within 25% four times in five, though small ones can be far off."}, "notes": ["The gradients are for atoms at rest. Vzz is the tensor's principal value of largest size. A coupling is the size of eQVzz/h, for the isotope's tabulated quadrupole moment Q (Stone, IAEA, INDC(NDS)-0833, 2021). A site's number counts its element's sites in the structure's order.", "Our tests had no ²H. Where water or a CH₃, NH₃ or NH₄ group turns, a measured coupling is an average, and can be far smaller.", "The remaining notes are on the crystal's structure and ground state.", "In a chromate or an alkali metal's vanadate, the gap in r²SCAN can be too wide, as four were by 15 to 23% in our tests."], "caution": "Some of these results are doubtful; see the notes after them.", "values": {"sites": {"Cs1": {"Vzz_1e21_V_per_m2": -7.14, "asymmetry": 0.81, "isotope": "133Cs", "quadrupole_coupling_size_MHz": 0.592, "highest_NQR_line_MHz": 0.118}, "Cs2": {"Vzz_1e21_V_per_m2": 4.03, "asymmetry": 0.75, "isotope": "133Cs", "quadrupole_coupling_size_MHz": 0.334, "highest_NQR_line_MHz": 0.067}, "Cr": {"Vzz_1e21_V_per_m2": 2.26, "asymmetry": 0.02, "isotope": "53Cr", "quadrupole_coupling_size_MHz": 8.19, "highest_NQR_line_MHz": 4.09}, "O1": {"Vzz_1e21_V_per_m2": 2.88, "asymmetry": 1.0, "isotope": "17O", "quadrupole_coupling_size_MHz": 1.78, "highest_NQR_line_MHz": 0.471}, "O2": {"Vzz_1e21_V_per_m2": 5.12, "asymmetry": 0.85, "Vzz_axis": "at 39° to the line to its nearest atom, an H", "isotope": "17O", "quadrupole_coupling_size_MHz": 3.17, "highest_NQR_line_MHz": 0.859}, "O3": {"Vzz_1e21_V_per_m2": -2.82, "asymmetry": 0.98, "isotope": "17O", "quadrupole_coupling_size_MHz": 1.75, "highest_NQR_line_MHz": 0.464}, "H": {"Vzz_1e21_V_per_m2": 0.5, "asymmetry": 0.26, "isotope": "2H", "quadrupole_coupling_size_MHz": 0.035, "highest_NQR_line_MHz": 0.028}}}, "structure": {"cell": {"a": 10.863, "b": 6.208, "c": 8.541, "beta": 112.55}, "sites": [["Cs", "2a", 0, 0, 0], ["Cs", "4i", 0.2009, 0, 0.617], ["Cr", "4i", 0.4273, 0, 0.2326], ["O", "4i", 0.2893, 0, 0.2639], ["O", "4i", 0.3959, 0, 0.0203], ["O", "8j", 0.0142, 0.2855, 0.3136], ["H", "2b", 0, 0.5, 0]], "relaxed_in": "r²SCAN", "starting_structure": "a calculated one, made by putting other elements into a structure from the Materials Project or the Crystallography Open Database and relaxing it with the learned potential PET-OMat"}, "ground_state": {"method": "r²SCAN", "program": "dft", "energy_above_hull_meV_per_atom": 3, "magnetic_order": "none"}, "notes_on_the_results": {"notes": ["By Löwdin's projections, O1's p orbital along the axis of Vzz holds 1.48 electrons, and the two across it 1.59 each on average; O2's p orbital along the axis of Vzz holds 1.51 electrons, and the two across it 1.66 each on average; O3's p orbital along the axis of Vzz holds 1.61 electrons, and the two across it 1.53 each on average. These counts move charge from anions to cations, so they compare only between sites with like neighbours, and to about 0.03 electron. In our tests an imbalance of under 0.2 electron followed the gradient poorly.", "Where the asymmetry is near 1, Vzz's sign and axis say little."]}, "run_times": {"this_property": ["r²SCAN single point with electric field gradients (14 atoms, 144 k-points): 28 s on 4 vCPUs (Intel Xeon).", "r²SCAN single point (14 atoms, 144 k-points): 37 s on 4 vCPUs (Intel Xeon).", "Together these used 4.3 vCPU-minutes."]}}